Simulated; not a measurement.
{"formula": "Ba3Fe2O5Te", "space_group": "P4/mmm", "property": "magnetocrystalline anisotropy and orbital moments", "method": {"name": "r²SCAN with spin–orbit coupling, in the projected form, by second variation", "program": "dft", "known_error": "On insulators with first-row d³ or high-spin d⁵ ions in our tests, it missed the measured anisotropy by up to 0.35 meV per magnetic atom. On eight of those in the DFT code, second variation missed by up to 0.13 meV, which was half of that crystal's measured value, and gave the wrong sign for one with a tiny anisotropy. r²SCAN has no unique form for spins that can tilt. On 60 random magnets with small cells, in the DFT code but with older PAW data and coarser k-meshes, the spin–orbit part in its multicollinear form, which we trust less, differed from the projected form's by a median of 21%, and had the other sign for 6. In the projected form, second variation came within 10% of self-consistent runs for 56 of the 58 of those that had both."}, "notes": ["The anisotropy is for 0 K, and includes the dipolar energy. We haven't tested the orbital moments against measurements.", "The remaining notes are on the crystal's structure and ground state.", "The ground state's two gaps alone don't show whether spin–orbit coupling has inverted the bands.", "With spin–orbit coupling a gap in r²SCAN is usually too narrow, unless the bands are inverted, so it needn't be nearer the real one than the gap without.", "r²SCAN can choose the wrong magnetic order, or give one to a crystal that really has none."], "caution": "Some of these results are doubtful; see the notes after them.", "values": {"anisotropy_constant_MJ_per_m3": -0.36, "anisotropy_energy_meV_per_magnetic_atom": -0.22, "easy_plane_at_right_angles_to": "c", "direction_is_clear_of_the_known_error": false, "orbital_moments_μB": {"spins along c": {"Fe": 0.02}, "spins along a": {"Fe": 0.022}}}, "structure": {"cell": {"a": 4.048, "c": 12.009}, "sites": [["Ba", "1a", 0, 0, 0], ["Ba", "2g", 0, 0, 0.3276], ["Fe", "2h", 0.5, 0.5, 0.156], ["O", "1c", 0.5, 0.5, 0], ["O", "4i", 0, 0.5, 0.1792], ["Te", "1d", 0.5, 0.5, 0.5]], "relaxed_in": "r²SCAN", "starting_structure": "a calculated one from the Materials Project"}, "ground_state": {"method": "r²SCAN", "program": "dft", "energy_above_hull_meV_per_atom": 29, "magnetic_order": "antiferromagnetic"}, "notes_on_the_results": {"notes": ["In the calculated order, spins are opposed in all of the Fe–Fe pairs at 3.75 Å and in all at 4.05 Å. The real crystal's pattern can be another.", "Spin–orbit coupling is added to the collinear state by second variation. In r²SCAN the spin moments within atomic spheres are Fe ±3.58 μB. Without spin–orbit coupling, and on a rough k-mesh, the gap is about 0.5 eV.", "The spins come out lying in the plane at right angles to c. Along c they cost 0.223 meV per magnetic atom more, so K = −0.363 MJ/m³, to within about 0.001 from the k-points and their smearing. In our tests on insulators semilocal functionals have missed by as much as this K, so which direction is easiest is in some doubt.", "In meV per magnetic atom, the energy along a less that along c is made of −0.231 from spin–orbit coupling in second variation and +0.008 from the dipolar fields between the atoms (without a sample's shape). Half the change in each element's spin–orbit energy is Ba −0.023, Fe −0.206, O +0.013, Te −0.022. That splits what two elements cause together equally between them, and would add up to the first part if second order were exact.", "Orbital moments are means over a site's atoms, projected on orthogonalised (Löwdin) atomic orbitals, in second variation, and positive where parallel to the atom's spin.", "The dipolar part is summed over the spin density of the run without spin–orbit coupling. It leaves out each atom's field on itself, taking an atom to be all the points that lie nearest to it. With touching spheres as the atoms, it would be +0.016 meV per magnetic atom, in place of +0.008.", "In its projected form, r²SCAN sees the spin density only along the direction that is being tested, so a tilt of the spins away from that direction has no exchange field.", "The finest k-mesh has 600 points, with a smearing of 0.05 eV. The directions are compared by their free energies at that smearing. The PAW data and the cutoff, of 594 eV, are the defaults of the DFT code.", "The remaining notes are on the crystal's structure and ground state.", "Without a U, the gap in r²SCAN of a compound with moments on an open d shell can be several times too narrow."]}, "run_times": {"this_property": ["r²SCAN single point (22 atoms, 75 k-points, spin-polarised): 22 s on 4 vCPUs (Intel Xeon).", "NumPy and SciPy, dipolar sum over the spin density: 15 s on 4 vCPUs (Intel Xeon).", "r²SCAN single point with force-theorem magnetic anisotropy, continued from the converged state (22 atoms, 75 k-points, 600-point k-mesh for the non-self-consistent bands, spin-polarised): 7.5 min on 4 vCPUs (Intel Xeon).", "Together these used 33 vCPU-minutes."]}}